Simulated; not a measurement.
{"formula": "HgNiPaSe3", "space_group": "P-1", "property": "magnetic ground state among collinear orders", "method": {"name": "r²SCAN+rVV10", "program": "dft", "known_error": "On insulators without a U in our tests, it told rightly whether a magnet has a net moment or is an antiferromagnet in 124 of 135, missed measured ordered moments by 0.4 μB on average, and gave an order to 9 of 22 that really have none. Its competing phases and elements may have used any of our builds. Put on one zero, their energies agreed within 0.13 meV per atom in nine of ten, but about one magnetic run in fifty ended in another state."}, "notes": ["The moments are spins alone, and a site's is that within a sphere whose radius is about 0.4 of its atom's shortest bond.", "The values with spin–orbit coupling rest on a further run, with no atom moved and the spins started along c. All the others leave it out.", "Few compounds of Pa have been made, so a missing competing phase is likelier than usual.", "r²SCAN's large moments can open a gap in a chalcogenide or pnictide of Fe, Co or Ni that is really a metal, as FeSe is, though a real gap may also be over twice as wide."], "caution": "Some of these results are doubtful; see the notes after them.", "structure": {"cell": {"a": 3.97, "b": 9.58, "c": 9.731, "alpha": 65.58, "beta": 89.46, "gamma": 89.69}, "sites": [["Hg", "2i", 0.2402, 0.2374, 0.2881], ["Ni", "2i", 0.2223, 0.5843, 0.4192], ["Pa", "2i", 0.2523, 0.1713, 0.811], ["Se", "2i", 0.2454, 0.8525, 0.3739], ["Se", "2i", 0.2521, 0.8438, 0.9742], ["Se", "2i", 0.2673, 0.4818, 0.6869]], "relaxed_in": "r²SCAN+rVV10", "starting_structure": "a calculated one from the Alexandria database"}, "values": {"magnetic_order": "antiferromagnetic", "kind_of_order_is_decided_in_this_method": true, "net_moment_μB_per_formula_unit": 0.0, "site_moments_μB": {"Ni": [0.75, -0.75], "Pa": [0.04, -0.04]}, "with_spin_orbit": {"sizes_of_spin_moments_μB": {"Ni": 0.74}}, "without_it_on_the_same_k_points": {"sizes_of_spin_moments_μB": {"Ni": 0.75}}, "list_of_orders": [{"order": "the ground state's order (spins opposed in half of the Ni–Ni pairs at 2.64 Å, half at 8.86 Å and half at 8.93 Å)", "energy_meV_per_magnetic_atom": -18.1}, {"order": "spins opposed in none of the Ni–Ni pairs at 2.64 Å, all at 8.86 Å and none at 8.93 Å (0.5 μB on Ni)", "energy_meV_per_magnetic_atom": -6.1}, {"order": "spins opposed in none of the Ni–Ni pairs at 2.64 Å, all at 8.86 Å and all at 8.93 Å (0.5 μB on Ni)", "energy_meV_per_magnetic_atom": -4.7}, {"order": "parallel spins (0.5 μB on Ni)", "energy_meV_per_magnetic_atom": 0}, {"order": "spins opposed in all of the Ni–Ni pairs at 2.64 Å, none at 8.86 Å and none at 8.93 Å (0.3 μB on Ni)", "energy_meV_per_magnetic_atom": 17.1}]}, "ground_state": {"method": "r²SCAN+rVV10", "program": "dft", "energy_above_hull_meV_per_atom": 103}, "notes_on_the_results": {"notes": ["By their coarse meshes of k-points, the list's energies can be several meV off.", "The crystal's relaxation began in space group P2_1/m with 12 atoms in the primitive cell, and didn't keep that symmetry.", "Spins are parallel out to 2.47 Å, and opposed in all of the Ni–Ni pairs at 2.81 Å and in all at 3.97 Å. The spins form alternating (102) layers, 3.0 Å apart.", "This is the lowest state found from 16 collinear starts. The list's distances and energies, per Ni, are from rougher runs with fewer k-points, on the structure relaxed from parallel spins. With the two compared states relaxed and with the full k-points, this state lies 44 meV per Ni below parallel spins. The list leaves out further states, from +0.5 up. In the list, the states at −6.1, −4.7, 0 and +17.1 are metals.", "This order ends lower than in the list, after a relaxation that strains the crystal by up to 1.6% and shifts atoms by up to 0.11 Å.", "The ground state's band edges weren't searched for again with spin–orbit coupling, so its gap with that may be too wide."]}}